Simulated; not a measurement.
{"step": "C6H6* → CHCHCHCHCHCH*", "abbreviations": {"C6H6": "benzene, C6H6"}, "face": "Ni(111)", "about": "Part of a network of reactions for the thermal atomic layer deposition of Ni on itself. The slab was cut from the crystal at rev-vdW-DF2's lattice (a = 3.497 Å), and is 6.1 Å thick, with its lowest 50% of atoms held. It's a magnet in rev-vdW-DF2, with up to 0.7 μB on an atom, and the learned potentials that proposed its structures take no spin. In rev-vdW-DF2's tests of this slab with Cl, CO and an adatom, a finer k-mesh than the energies' moved an energy of adsorption by up to 0.01 eV (0.8%), a wider cell (where the site was the same) by 0.007 eV (0.4%), and more held layers by 0.01 eV (0.6%), where the percentages are of those energies' mean size. r²SCAN+rVV10 makes the clean slab a stronger magnet than rev-vdW-DF2 does (0.81 μB an atom against 0.65), and can stand apart on it: counted from CH₄ and H₂, it puts a C atom 0.48 eV higher, against at most 0.13 on the pure metals without spin.", "method": "Plane-wave PAW DFT in our DFT code. rev-vdW-DF2 made the structures and vibrations, from starts that learned potentials proposed, and r²SCAN+rVV10, optB88-vdW and RPBE are single points on those structures. optB88-vdW is close kin to rev-vdW-DF2, so their agreement shows little, and RPBE has no dispersion, so it binds large fragments too weakly. A star marks what is adsorbed. Each fragment is alone in its cell on a clean face, where a film that grows is crowded and rough. Energies are electronic, with no zero-point energy unless they say so. The slab is Ni64, with its lowest 32 atoms held, in a cell of 0.85 nm² by 22.5 Å, with a dipole correction. Its k-mesh is 2×2 shifted for structures and 3×3 shifted for energies, which are extrapolated from a Gaussian smearing of 0.2 eV. Each energy had a search for lower electronic states. rev-vdW-DF2's also tested for a magnet, and the other methods have spin only where it found one. Wavenumbers are with the slab held still, so by the reduced mass the stretch of a bond to one of its atoms is too low, by up to about half where that atom is much the lighter. Reactants and products are each at their lowest found, and apart, from runs that aren't among those timed here. Free molecules and solids were relaxed in rev-vdW-DF2 too, in cells and meshes of their own, and each method has one cutoff for them and the slab. Atoms count as bonded within 1.22 times the sum of their covalent radii plus 0.1 Å, and hollows of different stacking aren't told apart.", "search": "The learned potential PET-MAD began 18 scans and 40 guesses with the bonds half made, and refined the lowest, which it also tried at 24 other places. Another learned potential climbed from 32 copies of the lowest tops. DFT tried 2 of the lowest paths, and a lower one may exist. Moves between sites and conformers are taken to be faster than the step. One calculator jumped between all these structures, which is the likely cause of any warning on its trajectory's energy.", "known_errors": ["Against 15 barriers of small molecules on Ru, Rh, Ir and NiAl, derived from measurements (three are those of functionals that match molecular beams, one of them RPBE), the mean absolute error was 0.41 eV (46% of the mean size) in rev-vdW-DF2, 0.50 (55%) in r²SCAN+rVV10, 0.35 (39%) in optB88-vdW and 0.16 (18%) in RPBE. On average rev-vdW-DF2 put the 7 from the gas 0.56 eV (77%) too low, the 5 splittings on the surface 0.29 eV (31%) too low and the 3 recombinations 0.28 eV (22%) too high. In rev-vdW-DF2, 29 differences between them of over 0.2 eV (0.87 on average) were 58% off, and 86% had the right sign. So rev-vdW-DF2 missed our pass mark (0.2 eV and 25%, with differences under 50% off and 85% right in sign). RPBE met it. Trends between faces are barely tested. No measured case had a halogen, a precursor or a large ligand, or was on Mo or a silicide.", "A random 162 steps were searched again on PET-MAD alone, about three times as hard and from another seed. In rev-vdW-DF2 its top was over 0.1 eV lower (about 14% of a typical barrier) in 24, and that much higher in 11. Only 10 of the lower ones were converged saddles that lead to the products, and those were at most 0.5 eV lower.", "As a test of the program alone, VASP made r²SCAN+rVV10 single points on the same structures for 1099 steps of smaller fragments without spin. Its barriers differed from our DFT code's by a mean 0.004 eV (0.6% of their mean size), and by at most 0.03."], "outcome": "The top is a saddle that was converged on DFT's forces, with a negative curvature along its mode. DFT relaxations from its two sides gave the structures before and after it. Those could stop at 0.05 eV/Å, so either may be a shelf and no true minimum.", "top_above_the_reactants_eV": {"rev-vdW-DF2": 1.14, "r²SCAN+rVV10": 1.09, "optB88-vdW": 1.22, "RPBE": 1.22, "range": "0.13 eV, 11% of their mean size (0.13 eV without RPBE)"}, "top_above_the_free_molecule_eV": {"rev-vdW-DF2": -0.65, "r²SCAN+rVV10": -0.79, "optB88-vdW": -0.41, "RPBE": 1.22, "range": "2.01 eV, 262% of their mean size (0.38 eV without RPBE)", "signs": "differ, but only by RPBE's"}, "reaction_energy_eV": {"rev-vdW-DF2": 0.87, "r²SCAN+rVV10": 0.73, "optB88-vdW": 0.98, "RPBE": 0.99, "range": "0.26 eV, 29% of their mean size (0.25 eV without RPBE)", "signs": "agree"}, "rates": {"about": "By transition-state theory, at kT/h over the highest in free energy of the top and the two sides, with no tunnelling, diffusion or count of equivalent paths. Where two fragments meet, a constant is per site, and is to be multiplied by both coverages. The adsorbate's atoms vibrate harmonically on a rigid slab, with imaginary modes and those under 50 cm⁻¹ raised to that, which understates the entropy of what is loosely bound.", "°C": [200, 300, 400], "forward": {"rev-vdW-DF2_zero_point_change_to_the_top_eV": -0.1, "rev-vdW-DF2_prefactor_over_the_top_at_300_°C_per_s": "5.6e+12", "log10_rate_constant_per_s": {"rev-vdW-DF2": [1.7, 3.7, 5.1], "r²SCAN+rVV10": [2.2, 4.1, 5.4], "optB88-vdW": [0.8, 3.0, 4.5], "RPBE": [0.7, 2.9, 4.4], "range": [1.5, 1.2, 1.0], "range_without_RPBE": [1.4, 1.1, 0.9]}}, "backward": {"rev-vdW-DF2_zero_point_change_to_the_top_eV": 0.01, "rev-vdW-DF2_prefactor_over_the_top_at_300_°C_per_s": "1.2e+13", "log10_rate_constant_per_s": {"rev-vdW-DF2": [10.2, 10.7, 11.1], "r²SCAN+rVV10": [9.1, 9.8, 10.3], "optB88-vdW": [10.4, 10.9, 11.3], "RPBE": [10.5, 10.9, 11.3], "range": [1.4, 1.1, 1.0], "range_without_RPBE": [1.3, 1.1, 1.0]}}, "from_the_gas": {"about": "Of an ideal gas that is trapped at every collision, and then either leaves or takes this step, on 15 sites a nm².", "collisions_per_site_and_s_at_10_Pa": [9100.0, 8300.0, 7700.0], "log10_chance_per_collision": {"rev-vdW-DF2": [0.0, 0.0, 0.0], "r²SCAN+rVV10": [0.0, 0.0, 0.0], "optB88-vdW": [0.0, -0.2, -0.4], "RPBE": [-16.2, -14.0, -12.4], "range": [16.2, 14.0, 12.4], "range_without_RPBE": [0.0, 0.2, 0.4]}}}, "in_rev-vdW-DF2": {"apart": {"C6H6*": "C to 1 Ni (×6)", "CHCHCHCHCHCH*": "C to 3 Ni (×2); C to 1 Ni (×4)"}, "along_the_path": {"before": {"eV_against_the_top_on_the_structures_mesh": -1.13, "parting_C3–C5_Å": 1.43, "bonded": "C to 1 Ni (×6)"}, "top": {"eV_against_the_top_on_the_structures_mesh": 0.0, "parting_C3–C5_Å": 2.09, "bonded": "C to 1 Ni (×4); C to 3 Ni (×2)"}, "after": {"eV_against_the_top_on_the_structures_mesh": -0.28, "parting_C3–C5_Å": 2.76, "bonded": "C to 1 Ni (×4); C to 3 Ni (×2)"}}, "at_the_top": {"bonds_to_the_slab_Å": {"C1–Ni(s)": [2.04], "C3–Ni(s)": [1.89, 2.22, 2.28], "C5–Ni(s)": [1.89, 2.2, 2.26], "C7–Ni(s)": [2.03], "C9–Ni(s)": [2.06], "C11–Ni(s)": [2.05]}, "own_bonds_Å": {"C1–C3": 1.43, "C5–C7": 1.43, "C7–C9": 1.45, "C1–C11": 1.45, "C9–C11": 1.44}, "bader_charge_e": -0.62, "bader_charges_e": {"C1": -0.09, "C3": -0.26, "C5": -0.27, "C7": -0.08, "C9": -0.1, "C11": -0.1}, "work_function_eV": {"clean": 5.33, "with_it": 4.12}, "d_band_centre_of_the_bonded_atoms_when_clean_eV": -1.46, "moment_of_the_cell_μB": {"clean": 41.45, "with_it": 39.51}, "largest_move_of_a_slab_atom_Å": 0.14, "wavenumbers_cm-1": "363i 96 109 170 299 346 387 395 480 487 528 578 705 730 790 801 831 840 851 930 955 1034 1087 1124 1180 1191 1340 1341 1379 1389 2900 2922 3004 3008 3019 3028", "structure_Å": "C1 0.00 0.00 2.07; H2 -0.75 0.42 2.75; C3 1.05 0.85 1.59; H4 1.23 1.79 2.15; C5 2.85 -0.20 1.57; H6 3.59 0.42 2.12; C7 2.64 -1.53 2.06; H8 3.37 -1.96 2.75; C9 1.34 -2.17 2.00; H10 1.30 -3.20 2.37; C11 0.09 -1.45 2.00; H12 -0.78 -2.00 2.38; Ni(s) -0.55 0.35 0.14; Ni(s) 1.97 0.39 0.01; Ni(s) 0.69 2.48 0.04; Ni(s) 4.43 0.33 0.04; Ni(s) 3.19 -1.82 0.13; Ni(s) 0.64 -1.90 0.08"}}, "notes": ["No barrier was sought between the gas and its adsorbed state."], "run_times": ["a search for a fragment's poses with the learned potential PET-MAD (76 atoms): 443 s on 16 vCPUs (AMD EPYC).", "a search for a step's saddles with the learned potential PET-MAD (76 atoms): 463 s on 16 vCPUs (AMD EPYC).", "rev-vdW-DF2 search for a saddle and its ends in our DFT code, with the learned potential PET-MAD choosing the steps (76 atoms): 1,279 s on 16 vCPUs (Intel Xeon).", "rev-vdW-DF2 relaxation of a slab in our DFT code (64 atoms): 78 s on 16 vCPUs (AMD EPYC).", "rev-vdW-DF2 single point on a slab in our DFT code, with a search for lower electronic states, 3 runs (64 to 76 atoms): 131 to 168 s each on 16 vCPUs (AMD EPYC, Intel Xeon).", "r²SCAN+rVV10 single point on a slab in our DFT code, with a search for lower electronic states, 2 runs (64 to 76 atoms): 550 to 564 s each on 16 vCPUs (AMD EPYC, Intel Xeon).", "optB88-vdW single point on a slab in our DFT code, with a search for lower electronic states, 2 runs (64 to 76 atoms): 158 to 195 s each on 16 vCPUs (AMD EPYC).", "RPBE single point on a slab in our DFT code, with a search for lower electronic states, 2 runs (64 to 76 atoms): 265 to 316 s each on 16 vCPUs (Intel Xeon).", "searches for saddles and their ends with a learned potential, and not DFT (76 atoms): 16 s on one shared H100.", "rev-vdW-DF2 force constants of an adsorbate by finite differences in our DFT code, 2 runs (76 atoms): 920 to 976 s each on 16 vCPUs (AMD EPYC)."]}